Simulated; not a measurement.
{"formula": "U5Ge4", "space_group": "P6_3/mcm", "property": "plasma frequency and Fermi velocity", "method": {"name": "r²SCAN", "program": "The DFT code and BoltzTraP2 26.3.1", "known_error": "In our tests on 28 metals, its plasma frequencies missed the measured ones by 13% in the median and were mostly too high, most of all in the magnets Fe and FeSn, at 1.7 and 2.6 times the measured."}, "notes": ["BoltzTraP2 interpolated the bands from 768 irreducible k-points. The sums over the Fermi surface are at 300 K, without spin–orbit coupling. The plasma frequency is Drude's, unscreened. All electrons are taken to have one mean free path λ, which isn't calculated. Correlations that make electrons heavier are left out.", "In reality an actinide's 5f bands are much changed by spin–orbit coupling and by correlation, which are left out, so these figures are only a rough guide wherever those bands reach the Fermi level.", "These are the figures of the magnetic order that is given, and can change much with that order.", "The remaining notes are on the crystal's structure and ground state.", "A partly filled 5f shell has several states in r²SCAN, and a calculation can end in one that is up to 0.1 eV per atom above the lowest, with another gap and another ranking of the magnetic orders. In our tests, r²SCAN's volumes for metals with moments on uranium ran from 4% too small to 7% too large.", "DFT can miss strong correlation in the 5f bands of uranium, so the real states at the Fermi level may be quite different.", "r²SCAN can give a metal moments that are too large, or that the real one lacks, and can choose the wrong order."], "caution": "The crystal's structure or ground state is in some doubt; see the notes after the results.", "values": {"plasma_frequency_eV": 1.58, "rms_fermi_velocity_1e5_m_per_s": 1.66, "resistivity_times_mean_free_path_1e-16_ohm_m2": 43.2, "lowest_plasma_frequency_eV": 1.11, "highest_plasma_frequency_eV": 2.23, "resistivity_times_mean_free_path_along_best_axis_1e-16_ohm_m2": 29.1, "resistivity_times_mean_free_path_along_worst_axis_1e-16_ohm_m2": 57.2, "spin_polarisation_of_current_percent": -25}, "structure": {"cell": {"a": 8.955, "c": 5.995}, "sites": [["U", "4d", "1/3", "2/3", 0], ["U", "6g", 0.2781, 0, 0.25], ["Ge", "2b", 0, 0, 0], ["Ge", "6g", 0.6208, 0, 0.25]], "relaxed_in": "r²SCAN", "starting_structure": "a calculated one from the Materials Project"}, "ground_state": {"method": "r²SCAN", "program": "dft", "energy_above_hull_meV_per_atom": 0, "magnetic_order": "ferromagnetic"}, "notes_on_the_results": {"notes": ["The plasma frequency is 1.11 eV in the ab plane and 2.23 along c, with a root mean square of 1.58.", "The resistivity times λ is 57.2 × 10⁻¹⁶ Ω m² in the ab plane and 29.1 along c, with a harmonic mean of 43.2.", "The mean plasma frequency is 0.97 eV for the majority spin and 1.25 eV for the minority spin, which add in squares. In these sums the two spins have 0.71 and 0.08 states per eV and atom, with root-mean-square velocities of 1.08 and 4.03 × 10⁵ m/s. With one relaxation time, the current's spin polarisation is 25%, in favour of the minority spin.", "The remaining notes are on the crystal's structure and ground state.", "The ground state's moments on uranium are the spins alone, without the orbital moments that spin–orbit coupling brings. The real moments on uranium, and their order, may be quite different, and in many such metals they vanish.", "Spin–orbit coupling takes the ground state's density of states at the Fermi level from 0.85 to 1.14 per eV per atom. So large a change may come from a sharp peak, and is then unreliable."]}, "run_times": {"this_property": ["r²SCAN single point with band energies, 11 runs (18 atoms, 324 k-points, spin-polarised): from 29 s (bands at 60 k-points) to 2.9 min (bands at 320 k-points) on 16 vCPUs (AMD EPYC), summing to 20 min.", "BoltzTraP2, band interpolation and Boltzmann transport, 5 runs (18 atoms, 35 bands): from 9 s (30 irreducible k-points) to 28 s (768 irreducible k-points) on 4 vCPUs (AMD EPYC), summing to 70 s.", "Together these used 5.3 vCPU-hours."]}}